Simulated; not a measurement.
{"formula": "Rb2MnF5", "space_group": "P4/mmm", "property": "magnetic ground state among collinear orders", "method": {"name": "r²SCAN+U (U = 1.7 eV on Mn)", "program": "dft", "known_error": "On oxides and halides with a U in our tests, it told rightly whether a magnet has a net moment or is an antiferromagnet in 158 of 184, missed measured ordered moments by 0.3 μB on average, and gave an order to 10 of 11 that really have none. Its competing phases and elements may have used one too. Put on one zero, their energies agreed within 0.13 meV per atom in nine of ten, but about one magnetic run in fifty ended in another state."}, "notes": ["The moments are spins alone, and a site's is that within a sphere whose radius is about 0.4 of its atom's shortest bond.", "In our tests on five chlorides and bromides, the gap in r²SCAN with a U was up to 1.5 eV too narrow. We have tested no fluoride, whose gap may be several eV too narrow."], "caution": "Some of these results are doubtful; see the notes after them.", "values": {"magnetic_order": "antiferromagnetic", "kind_of_order_is_decided_in_this_method": true, "net_moment_μB_per_formula_unit": 0.0, "site_moments_μB": {"Mn": [3.28, -3.28]}, "list_of_orders": [{"order": "the ground state's order (spins opposed in all of the Mn–Mn pairs at 4.17 Å and all at 6.03 Å)", "energy_meV_per_magnetic_atom": -44}, {"order": "spins opposed in all of the Mn–Mn pairs at 4.17 Å and half at 6.03 Å", "energy_meV_per_magnetic_atom": -43}, {"order": "spins opposed in all of the Mn–Mn pairs at 4.17 Å and none at 6.03 Å", "energy_meV_per_magnetic_atom": -43}, {"order": "spins opposed in none of the Mn–Mn pairs at 4.17 Å and all at 6.03 Å", "energy_meV_per_magnetic_atom": -0.2}, {"order": "parallel spins", "energy_meV_per_magnetic_atom": 0}]}, "structure": {"cell": {"a": 6.032, "c": 4.155}, "sites": [["Rb", "2e", 0, 0.5, 0.5], ["Mn", "1a", 0, 0, 0], ["F", "1b", 0, 0, 0.5], ["F", "4j", 0.2187, 0.2187, 0]], "relaxed_in": "r²SCAN+U (U = 1.7 eV on Mn)", "starting_structure": "a calculated one from the Materials Project"}, "measured": ["The measured magnetic order is antiferromagnetic, by neutron diffraction, on a powder, at low temperature (Nunez and Roisnel, Journal of Solid State Chemistry, 1996).", "The measured ordered moment of its Mn atoms is 3.3 ± 0.1 μB, by neutron diffraction, on a powder (Nunez and Roisnel, Journal of Solid State Chemistry, 1996).", "A real order can be non-collinear, or repeat over a longer distance than any of the few arrangements that are calculated.", "An ordered moment that is measured by neutrons includes the orbital part, and in an antiferromagnet is lowered by zero-point fluctuations of the spins, while a calculated one is the spin within a sphere."], "ground_state": {"method": "r²SCAN+U", "program": "dft", "energy_above_hull_meV_per_atom": 0}, "notes_on_the_results": {"notes": ["By their coarse meshes of k-points, the list's energies can be several meV off.", "Spins are opposed in all of the Mn–Mn pairs at 4.16 Å. The spins form alternating (111) layers, 3.0 Å apart. The pairs that F bridges at over 140° are Mn–F–Mn at 4.16 Å (180°), all opposed.", "This is the lowest state found from six collinear starts. The list's distances and energies, per Mn, are from rougher runs with fewer k-points, on the structure relaxed from parallel spins. With the two compared states relaxed and with the full k-points, this state lies 44 meV per Mn below parallel spins. The list leaves out further states, from −0.1 up.", "The electrons with a U may settle in several states, and this is the lowest that a search found in this cell."]}}